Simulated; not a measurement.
{"step": "CH3CH2CH2* → CH3CHCH2* + H*", "face": "Rh(211)", "about": "Part of a network of reactions for the thermal atomic layer deposition of Rh on itself. The slab was cut from the crystal at rev-vdW-DF2's lattice (a = 3.811 Å), and is 8.4 Å thick, with its lowest 50% of atoms held. It has (111) terraces three atoms wide, between (100) steps. In rev-vdW-DF2's tests of this slab with Cl, CO and an adatom, a finer k-mesh than the energies' moved an energy of adsorption by up to 0.02 eV (1.3%), a wider cell (where the site was the same) by 0.006 eV (0.4%), and more held layers by 0.03 eV (1.7%), where the percentages are of those energies' mean size. The clean slab has no moment in rev-vdW-DF2, but r²SCAN+rVV10 has a magnetic state that is 2 meV an atom lower, which isn't used.", "method": "Plane-wave PAW DFT in our DFT code. rev-vdW-DF2 made the structures and vibrations, from starts that learned potentials proposed, and r²SCAN+rVV10, optB88-vdW and RPBE are single points on those structures. optB88-vdW is close kin to rev-vdW-DF2, so their agreement shows little, and RPBE has no dispersion, so it binds large fragments too weakly. A star marks what is adsorbed. Each fragment is alone in its cell on a clean face, where a film that grows is crowded and rough. Energies are electronic, with no zero-point energy unless they say so. The slab is Rh72, with its lowest 36 atoms held, in a cell of 1.07 nm² by 25 Å, with a dipole correction. Its k-mesh is 2×2 shifted for structures and 3×3 for energies, which are extrapolated from a Gaussian smearing of 0.2 eV. Each energy had a search for lower electronic states. rev-vdW-DF2's also tested for a magnet, and the other methods have spin only where it found one. Wavenumbers are with the slab held still, so by the reduced mass the stretch of a bond to one of its atoms is too low, by up to about half where that atom is much the lighter. Reactants and products are each at their lowest found, and apart, from runs that aren't among those timed here. Atoms count as bonded within 1.22 times the sum of their covalent radii plus 0.1 Å, and hollows of different stacking aren't told apart.", "search": "The learned potential PET-MAD began 18 scans and 40 guesses with the bonds half made, and refined the lowest, which it also tried at 24 other places. Another learned potential climbed from 32 copies of the lowest tops. DFT tried 4 of the lowest paths, and a lower one may exist. Moves between sites and conformers are taken to be faster than the step. One calculator jumped between all these structures, which is the likely cause of any warning on its trajectory's energy.", "known_errors": ["Against 15 barriers of small molecules on Ru, Rh, Ir and NiAl, derived from measurements (three are those of functionals that match molecular beams, one of them RPBE), the mean absolute error was 0.41 eV (46% of the mean size) in rev-vdW-DF2, 0.50 (55%) in r²SCAN+rVV10, 0.35 (39%) in optB88-vdW and 0.16 (18%) in RPBE. On average rev-vdW-DF2 put the 7 from the gas 0.56 eV (77%) too low, the 5 splittings on the surface 0.29 eV (31%) too low and the 3 recombinations 0.28 eV (22%) too high. In rev-vdW-DF2, 29 differences between them of over 0.2 eV (0.87 on average) were 58% off, and 86% had the right sign. So rev-vdW-DF2 missed our pass mark (0.2 eV and 25%, with differences under 50% off and 85% right in sign). RPBE met it. Trends between faces are barely tested. No measured case had a halogen, a precursor or a large ligand, or was on Mo or a silicide.", "A random 162 steps were searched again on PET-MAD alone, about three times as hard and from another seed. In rev-vdW-DF2 its top was over 0.1 eV lower (about 14% of a typical barrier) in 24, and that much higher in 11. Only 10 of the lower ones were converged saddles that lead to the products, and those were at most 0.5 eV lower.", "As a test of the program alone, VASP made r²SCAN+rVV10 single points on the same structures for 1099 steps of smaller fragments without spin. Its barriers differed from our DFT code's by a mean 0.004 eV (0.6% of their mean size), and by at most 0.03."], "outcome": "The top is a saddle that was converged on DFT's forces, with a negative curvature along its mode. DFT relaxations from its two sides gave the structures before and after it. Those could stop at 0.05 eV/Å, so either may be a shelf and no true minimum.", "top_above_the_reactants_eV": {"rev-vdW-DF2": 0.1, "r²SCAN+rVV10": 0.07, "optB88-vdW": 0.17, "RPBE": 0.19, "range": "0.12 eV, 91% of their mean size (0.10 eV without RPBE)"}, "reaction_energy_eV": {"rev-vdW-DF2": -0.52, "r²SCAN+rVV10": -0.6, "optB88-vdW": -0.47, "RPBE": -0.38, "range": "0.22 eV, 45% of their mean size (0.13 eV without RPBE)", "signs": "agree"}, "rates": {"about": "By transition-state theory, at kT/h over the highest in free energy of the top and the two sides, with no tunnelling, diffusion or count of equivalent paths. Where two fragments meet, a constant is per site, and is to be multiplied by both coverages. The adsorbate's atoms vibrate harmonically on a rigid slab, with imaginary modes and those under 50 cm⁻¹ raised to that, which understates the entropy of what is loosely bound.", "°C": [200, 300, 400], "forward": {"rev-vdW-DF2_zero_point_change_to_the_top_eV": -0.1, "rev-vdW-DF2_prefactor_over_the_top_at_300_°C_per_s": "3.6e+12", "log10_rate_constant_per_s": {"rev-vdW-DF2": [12.6, 12.6, 12.6], "r²SCAN+rVV10": [12.9, 12.8, 12.8], "optB88-vdW": [11.8, 11.9, 12.1], "RPBE": [11.6, 11.8, 11.9], "range": [1.3, 1.0, 0.9], "range_without_RPBE": [1.1, 0.9, 0.7]}}, "backward": {"rev-vdW-DF2_zero_point_change_to_the_top_eV": 0.01, "rev-vdW-DF2_prefactor_over_the_top_at_300_°C_per_s": "6.2e+12", "log10_rate_constant_per_s": {"rev-vdW-DF2": [6.1, 7.3, 8.1], "r²SCAN+rVV10": [5.6, 6.8, 7.7], "optB88-vdW": [5.8, 7.1, 7.9], "RPBE": [6.6, 7.7, 8.5], "range": [1.0, 0.9, 0.8], "range_without_RPBE": [0.5, 0.5, 0.4]}}}, "in_rev-vdW-DF2": {"apart": {"CH3CH2CH2*": "C to 2 Rh; H to 1 Rh", "CH3CHCH2*": "C to 2 Rh; C to 1 Rh", "H*": "H to 2 Rh"}, "along_the_path": {"before": {"eV_against_the_top_on_the_structures_mesh": -0.03, "parting_C4–H5_Å": 1.2, "bonded": "C to 2 Rh; H to 1 Rh (×2); C to 1 Rh"}, "top": {"eV_against_the_top_on_the_structures_mesh": 0.0, "parting_C4–H5_Å": 1.38, "bonded": "C to 2 Rh; C to 1 Rh; H to 1 Rh"}, "after": {"eV_against_the_top_on_the_structures_mesh": -0.44, "parting_C4–H5_Å": 2.36, "bonded": "C to 2 Rh; H to 1 Rh; C to 1 Rh; H to 2 Rh"}}, "at_the_top": {"bonds_to_the_slab_Å": {"C1–Rh(s)": [2.14, 2.4], "C4–Rh(s)": [2.25], "H5–Rh(s)": [1.73]}, "own_bonds_Å": {"C1–C4": 1.48, "C4–H5": 1.38, "C4–C7": 1.52}, "bader_charge_e": -0.06, "bader_charges_e": {"C1": -0.18, "C4": -0.04, "C7": 0.03}, "work_function_eV": {"clean": 5.15, "with_it": 4.45}, "d_band_centre_of_the_bonded_atoms_when_clean_eV": -1.6, "largest_move_of_a_slab_atom_Å": 0.1, "wavenumbers_cm-1": "468i 58 67 135 191 215 358 390 521 642 691 871 950 984 1018 1117 1137 1182 1300 1352 1364 1423 1433 1634 2715 2926 2973 2993 3013 3047", "structure_Å": "C1 0.00 0.00 1.87; H2 -0.34 1.06 2.00; H3 -0.71 -0.72 2.27; C4 1.42 -0.20 2.24; H5 2.15 -0.93 1.33; H6 1.54 -1.00 2.98; C7 2.28 1.02 2.50; H8 2.05 1.42 3.50; H9 3.35 0.78 2.46; H10 2.08 1.81 1.75; Rh(s) -1.15 1.02 0.03; Rh(s) 0.97 -0.69 0.09"}}, "run_times": ["a search for a fragment's poses with the learned potential PET-MAD (82 atoms): 507 s on 16 vCPUs (AMD EPYC).", "a search for a step's saddles with the learned potential PET-MAD (82 atoms): 1,082 s on 16 vCPUs (Intel Xeon).", "rev-vdW-DF2 search for a saddle and its ends in our DFT code, with the learned potential PET-MAD choosing the steps, 2 runs (82 atoms): 766 to 1,058 s each on 16 vCPUs (Intel Xeon).", "rev-vdW-DF2 relaxation of a slab in our DFT code (72 atoms): 34 s on 16 vCPUs (AMD EPYC).", "rev-vdW-DF2 single point on a slab in our DFT code, with a search for lower electronic states, 3 runs (72 to 82 atoms): 25 to 715 s each on 16 vCPUs (AMD EPYC, Intel Xeon).", "r²SCAN+rVV10 single point on a slab in our DFT code, with a search for lower electronic states, 2 runs (72 to 82 atoms): 122 to 190 s each on 16 vCPUs (AMD EPYC).", "optB88-vdW single point on a slab in our DFT code, with a search for lower electronic states, 2 runs (72 to 82 atoms): 38 to 155 s each on 16 vCPUs (AMD EPYC, Intel Xeon).", "RPBE single point on a slab in our DFT code, with a search for lower electronic states, 2 runs (72 to 82 atoms): 29 to 43 s each on 16 vCPUs (AMD EPYC).", "searches for saddles and their ends with a learned potential, and not DFT (82 atoms): 13 s on one shared H100.", "rev-vdW-DF2 force constants of an adsorbate by finite differences in our DFT code, 2 runs (82 atoms): 449 to 1,396 s each on 16 vCPUs (AMD EPYC, Intel Xeon)."]}